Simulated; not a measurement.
{"material": "ZrNi₂Ga on GaAs(001)", "family": "metallic compounds on III–V and II–VI semiconductors", "design": {"semiconductor": "GaAs", "face": "(001)", "contact": "ZrNi2Ga"}, "name": "ZrNi₂Ga on GaAs(001)", "semiconductor": "GaAs", "semiconductor_face": "(001)", "contact": "ZrNi2Ga", "contact_structure": "relaxed from COD 1522464", "contact_space_group": "Fm-3m", "spin": "none, so any magnetic order is left out", "terminating_element": null, "segregated_element": null, "method": "Periodic cells of alternating semiconductor and contact, each with two interfaces and its own orientation of the contact, which takes the strain. The learned potential PET-MAD chose each cell's endings and arrangement. Our DFT code then relaxed all but the semiconductor's middle in r²SCAN (PAW, 480 eV). A barrier joins r²SCAN's Fermi level to the bulk's HSE06 band edges through the electrostatic potential in that middle, with spin–orbit coupling in the valence edge. It and the interface energy are means of the cell's two interfaces. The interface energy is against the bulk semiconductor and the strained contact, whose strain energy is the learned potential's, at the chemical potentials given, and against the pure element for any added atoms. A relaxation has settled once its forces are under 0.12 eV/Å and the next step promises under 0.03 eV, or once they are under 0.35 eV/Å and two steps have gained under 0.03 eV.", "check_against_measurements": {"summary": "This method failed its comparison with measurements on such contacts. Against 47 published barriers of cleanly laid contacts on III–V crystals, nearly all pure metals and two on an antimony-covered face, it was 0.30 eV off (root mean square), and 0.19 eV too low on average. The difference between two contacts on one crystal was 0.22 eV off, which is worse than the 0.17 eV of predicting none, though the difference between two semiconductors under one metal did beat that. These compounds, the ordered alloys and interface energies are unchecked. So these values are this method's, and aren't known to be a real contact's.", "properties": {}}, "notes": ["arsenic's chemical potential is against its layers as r²SCAN relaxed them, which lie much further apart than in grey arsenic", "every interface is clean and at 0 K; the search lets the outer 3 to 4 Å of each crystal mix, which for a reactive metal can take up most or all of the contact, as that may be only 11 Å thick", "the search is short and can miss the lowest arrangement, and the barriers have no image lowering or band bending", "the k-mesh is shifted to leave out the zone's centre, so states at a band's very edge aren't sampled; a negative barrier means that the Fermi level lies in the band, and its size is rough", "VASP supplied the band edges' small steps from the k-mesh to the true extrema, and the spin–orbit shift"], "caution": "Some of these results are doubtful; see the notes after them.", "electron_barrier_eV": 0.37, "hole_barrier_eV": 0.85, "hse06_band_gap_eV": 1.23, "interface_energy_J_per_m2": 0.36, "values_are": "means over the cells", "cells_without_a_result": 0, "barrier_standard_error_eV": 0.12, "barrier_standard_error_is": "from these cells' scatter", "chemical_potentials_against_the_elements_eV": {"Ga": -0.45, "As": -0.45, "Zr": -0.86, "Ni": -0.43}, "cells": [{"contact_face": "(110)", "contact_strains_percent": [-0.8, -6.5], "area_angstrom2": 96.5, "formula": "As54Ga72Ni48Zr27", "electron_barrier_eV": 0.16, "hole_barrier_eV": 1.07, "interface_energy_J_per_m2": 0.33, "k_mesh": [4, 2, 1], "largest_force_eV_per_angstrom": 0.102, "relaxation_settled": true, "thickest_mixed_layer_angstrom": 0.7, "contact_atoms": 99, "contact_atoms_over_3.6_angstrom_from_the_semiconductors": 65, "structure_from_the_learned_potential": {"lattice_angstrom": [[8.019, 0.0, 0.0], [0.0, 12.029, 0.0], [2.008, 2.982, 38.747]], "species": ["Ga", "Ga", "Ni", "Ni", "Ni", "Ni", "Ga", "Ga", "Zr", "Zr", "Zr", "Zr", "Ni", "Ni", "Ni", "Ni", "Ga", "Ga", "Ga", "Ga", "Zr", "Ni", "Ni", "Ni", "Ni", "Zr", "Zr", "Zr", "Ni", "Ni", "Ni", "Ni", "As", "As", "As", "As", "As", "As", "Zr", "Zr", "Ga", "Ga", "Ga", "Ga", "Ga", "Ga", "As", "As", "As", "As", "As", "As", "Ga", "Ga", "Ga", "Ga", "Ga", "Ga", "As", "As", "As", "As", "As", "As", "Ga", "Ga", "Ga", "Ga", "Ga", "Ga", "As", "As", "As", "As", "As", "As", "Ga", "Ga", "Ga", "Ga", "Ga", "Ga", "As", "As", "As", "As", "As", "As", "Ga", "Ga", "Ga", "Ga", "Ga", "Ga", "As", "As", "As", "As", "As", "As", "Ga", "Ga", "Ga", "Ga", "Ga", "Ga", "As", "As", "As", "As", "As", "As", "Ga", "Ga", "Ga", "Ga", "Ga", "Ga", "As", "As", "As", "As", "As", "As", "Ga", "Ga", "Ga", "Ga", "Ga", "Ga", "As", "As", "Zr", "As", "As", "As", "As", "Zr", "Ni", "Ni", "Zr", "Ga", "Ni", "Ni", "Zr", "Zr", "Ga", "Ga", "Ni", "Ni", "Ni", "Ni", "Ga", "Ni", "Ni", "Ni", "Zr", "Zr", "Ni", "Ni", "Ni", "Ga", "Ga", "Zr", "Zr", "Ni", "Ga", "Ni", "Ga", "Ni", "Ni", "Ni", "Ni", "Zr", "Zr", "Zr", "Zr", "Ga", "Ga", "Ga", "Ga", "Ni", "Ni", "Ni", "Ni", "Ni", "Ni", "Ni", "Ni", "Zr", "Zr", "Zr", "Zr", "Ga", "Ga", "Ga", "Ga", "Ni", "Ni", "Ni", "Ni"], "cartesian_positions_angstrom": [[4.019, 10.094, -16.318], [0.013, 10.08, -16.322], [6.028, 8.621, -16.27], [6.027, 11.428, -16.493], [2.014, 11.441, -16.543], [2.016, 8.661, -16.297], [4.024, 4.03, -15.812], [8.022, 4.028, -15.838], [0.04, 7.049, -15.882], [3.99, 7.052, -15.858], [0.012, 1.086, -16.276], [4.02, 1.091, -16.293], [2.012, 5.29, -15.528], [2.014, 2.711, -15.532], [6.022, 5.304, -15.506], [6.024, 2.733, -15.484], [6.028, 7.12, -13.945], [6.019, 0.722, -14.218], [2.018, 0.718, -14.19], [2.008, 7.104, -13.868], [6.024, 9.951, -14.059], [0.011, 2.321, -13.916], [4.017, 2.313, -13.916], [0.013, 5.528, -13.754], [4.012, 5.53, -13.74], [2.015, 9.939, -14.033], [2.015, 3.897, -13.304], [6.024, 3.913, -13.216], [4.015, 7.943, -12.948], [4.012, -0.031, -13.085], [0.008, 7.94, -12.94], [0.014, -0.033, -13.103], [3.886, 10.002, -11.947], [0.139, 10.004, -11.95], [4.015, 6.043, -11.473], [8.022, 6.033, -11.479], [4.007, 1.914, -11.596], [8.025, 1.912, -11.598], [6.023, 8.276, -11.288], [6.026, 11.776, -11.422], [2.011, 10.012, -10.226], [6.017, 5.713, -10.041], [6.015, 2.319, -10.138], [2.007, 5.98, -10.009], [2.006, 2.006, -10.082], [6.009, 10.074, -9.354], [2.004, 11.996, -8.697], [2.003, 8.044, -8.671], [2.007, 3.976, -8.59], [6.014, 0.244, -8.457], [6.015, 7.853, -8.42], [6.017, 3.984, -8.401], [0.083, 8.014, -7.101], [0.081, 0.012, -7.124], [3.923, 8.013, -7.103], [3.926, 0.011, -7.124], [3.931, 3.994, -7.072], [0.082, 3.994, -7.073], [3.989, 1.992, -5.678], [3.99, 6.01, -5.686], [4.0, 10.03, -5.708], [8.041, 1.992, -5.678], [8.04, 6.01, -5.685], [8.03, 10.031, -5.707], [6.015, 10.024, -4.253], [6.015, 2.005, -4.253], [6.015, 6.015, -4.253], [2.005, 10.024, -4.253], [2.005, 2.005, -4.253], [2.005, 6.015, -4.253], [6.015, 0.0, -2.835], [6.015, 4.01, -2.835], [6.015, 8.019, -2.835], [2.005, 12.029, -2.835], [2.005, 4.01, -2.835], [2.005, 8.019, -2.835], [0.0, 8.019, -1.418], [0.0, 0.0, -1.418], [0.0, 4.01, -1.418], [4.01, 8.019, -1.418], [4.01, 0.0, -1.418], [4.01, 4.01, -1.418], [0.0, 10.024, 0.0], [0.0, 2.005, 0.0], [0.0, 6.015, 0.0], [4.01, 10.024, 0.0], [4.01, 2.005, 0.0], [4.01, 6.015, 0.0], [2.005, 6.015, 1.418], [2.005, 10.024, 1.418], [2.005, 2.005, 1.418], [6.015, 6.015, 1.418], [6.015, 10.024, 1.418], [6.015, 2.005, 1.418], [2.005, 8.019, 2.835], [2.005, 12.029, 2.835], [2.005, 4.01, 2.835], [6.015, 8.019, 2.835], [6.015, 12.029, 2.835], [6.015, 4.01, 2.835], [4.01, 4.01, 4.253], [4.01, 8.019, 4.253], [4.01, 0.0, 4.253], [8.019, 4.01, 4.253], [8.019, 8.019, 4.253], [8.019, 0.0, 4.253], [4.011, 6.052, 5.68], [3.997, 10.007, 5.717], [3.996, 1.981, 5.672], [8.014, 6.052, 5.68], [8.032, 10.007, 5.718], [8.031, 1.981, 5.673], [6.013, 1.988, 7.031], [2.002, 6.154, 7.07], [2.004, 1.964, 7.091], [6.012, 6.142, 7.084], [6.014, 9.9, 7.105], [2.006, 9.968, 7.177], [2.002, 4.064, 8.336], [6.009, 4.052, 8.332], [6.014, 11.953, 8.451], [2.006, 12.007, 8.612], [2.006, 8.028, 8.706], [6.015, 8.023, 8.716], [-0.006, 4.023, 9.685], [4.006, 4.025, 9.689], [7.865, 11.921, 9.968], [4.167, 11.929, 9.972], [0.012, 7.979, 10.196], [4.0, 7.977, 10.196], [7.949, 2.114, 11.202], [4.088, 2.115, 11.208], [2.0, 0.185, 11.642], [8.003, 5.717, 11.468], [4.062, 5.718, 11.474], [4.019, 10.169, 11.918], [-0.007, 10.161, 11.919], [2.01, 3.788, 12.155], [3.924, 7.852, 12.611], [0.092, 7.848, 12.613], [6.025, 3.893, 12.526], [6.02, 6.982, 13.483], [8.021, 2.367, 13.496], [4.032, 2.378, 13.504], [6.019, 9.787, 13.762], [2.01, 9.702, 13.791], [2.011, 6.911, 13.8], [6.023, 0.847, 13.803], [0.085, 11.623, 13.954], [3.943, 11.623, 13.957], [3.804, 5.208, 13.733], [0.213, 5.207, 13.732], [2.017, 1.134, 14.144], [2.01, 3.494, 14.744], [6.027, 2.953, 15.008], [6.02, 5.283, 15.071], [7.838, 7.124, 15.804], [4.211, 7.122, 15.802], [6.026, 11.474, 15.926], [2.016, 11.509, 15.95], [2.012, 5.732, 15.919], [3.984, 10.072, 16.006], [0.047, 10.074, 16.007], [7.96, 1.359, 15.925], [4.096, 1.355, 15.926], [6.025, 8.793, 16.332], [4.01, 4.193, 15.869], [2.015, 8.546, 16.211], [8.037, 4.198, 15.871], [4.022, 8.428, 18.349], [4.017, 2.402, 18.296], [0.01, 8.425, 18.359], [0.015, 2.399, 18.305], [2.015, 3.934, 17.909], [2.015, 10.112, 18.336], [6.028, 3.981, 17.813], [6.03, 10.172, 18.395], [6.028, 1.032, 18.081], [6.027, 7.068, 18.253], [2.017, 1.011, 18.064], [2.018, 7.038, 18.189], [0.024, 5.647, 18.188], [0.016, 11.726, 17.79], [4.013, 5.645, 18.186], [4.02, 11.722, 17.79], [2.018, 5.335, 20.032], [2.014, 11.22, 20.688], [6.029, 5.303, 19.981], [6.033, 11.213, 20.739], [0.003, 0.761, 20.214], [0.002, 6.834, 20.667], [4.036, 0.764, 20.204], [4.034, 6.839, 20.661], [4.018, 9.816, 20.603], [4.019, 3.946, 20.217], [0.022, 9.81, 20.625], [0.019, 3.94, 20.227], [6.03, 2.541, 20.197], [6.03, 8.493, 20.495], [2.017, 2.507, 20.243], [2.018, 8.473, 20.454]]}, "structure_relaxed_in_r2scan": {"lattice_angstrom": [[8.019, 0.0, 0.0], [0.0, 12.029, 0.0], [2.005, 3.001, 38.741]], "species": ["Ga", "Ga", "Ni", "Ni", "Ni", "Ni", "Ga", "Ga", "Zr", "Zr", "Zr", "Zr", "Ni", "Ni", "Ni", "Ni", "Ga", "Ga", "Ga", "Ga", "Zr", "Ni", "Ni", "Ni", "Ni", "Zr", "Zr", "Zr", "Ni", "Ni", "Ni", "Ni", "As", "As", "As", "As", "As", "As", "Zr", "Zr", "Ga", "Ga", "Ga", "Ga", "Ga", "Ga", "As", "As", "As", "As", "As", "As", "Ga", "Ga", "Ga", "Ga", "Ga", "Ga", "As", "As", "As", "As", "As", "As", "Ga", "Ga", "Ga", "Ga", "Ga", "Ga", "As", "As", "As", "As", "As", "As", "Ga", "Ga", "Ga", "Ga", "Ga", "Ga", "As", "As", "As", "As", "As", "As", "Ga", "Ga", "Ga", "Ga", "Ga", "Ga", "As", "As", "As", "As", "As", "As", "Ga", "Ga", "Ga", "Ga", "Ga", "Ga", "As", "As", "As", "As", "As", "As", "Ga", "Ga", "Ga", "Ga", "Ga", "Ga", "As", "As", "As", "As", "As", "As", "Ga", "Ga", "Ga", "Ga", "Ga", "Ga", "As", "As", "Zr", "As", "As", "As", "As", "Zr", "Ni", "Ni", "Zr", "Ga", "Ni", "Ni", "Zr", "Zr", "Ga", "Ga", "Ni", "Ni", "Ni", "Ni", "Ga", "Ni", "Ni", "Ni", "Zr", "Zr", "Ni", "Ni", "Ni", "Ga", "Ga", "Zr", "Zr", "Ni", "Ga", "Ni", "Ga", "Ni", "Ni", "Ni", "Ni", "Zr", "Zr", "Zr", "Zr", "Ga", "Ga", "Ga", "Ga", "Ni", "Ni", "Ni", "Ni", "Ni", "Ni", "Ni", "Ni", "Zr", "Zr", "Zr", "Zr", "Ga", "Ga", "Ga", "Ga", "Ni", "Ni", "Ni", "Ni"], "cartesian_positions_angstrom": [[4.012, 10.099, -16.347], [0.018, 10.082, -16.344], [6.028, 8.631, -16.253], [6.026, 11.422, -16.493], [2.014, 11.444, -16.527], [2.015, 8.642, -16.275], [4.023, 4.029, -15.796], [8.026, 4.026, -15.829], [0.029, 7.038, -15.887], [4.002, 7.043, -15.876], [0.005, 1.097, -16.275], [4.026, 1.103, -16.299], [2.016, 5.287, -15.545], [2.016, 2.707, -15.541], [6.024, 5.293, -15.507], [6.024, 2.73, -15.5], [6.028, 7.132, -13.959], [6.018, 0.711, -14.243], [2.02, 0.702, -14.216], [2.012, 7.106, -13.885], [6.016, 9.958, -14.041], [0.015, 2.278, -13.915], [4.017, 2.248, -13.919], [0.016, 5.544, -13.752], [4.016, 5.563, -13.744], [2.023, 9.928, -14.012], [2.028, 3.897, -13.33], [6.013, 3.903, -13.268], [4.028, 7.958, -12.931], [4.03, -0.074, -13.102], [0.0, 7.95, -12.929], [-0.004, -0.069, -13.128], [3.904, 9.999, -11.92], [0.124, 10.003, -11.944], [4.016, 6.045, -11.487], [8.022, 6.036, -11.495], [4.01, 1.906, -11.617], [8.031, 1.899, -11.623], [6.026, 8.301, -11.253], [6.028, 11.744, -11.366], [2.008, 10.031, -10.211], [6.019, 5.736, -10.047], [6.022, 2.336, -10.189], [2.007, 5.993, -10.023], [2.008, 2.005, -10.104], [6.016, 10.067, -9.268], [2.004, 12.018, -8.661], [2.002, 8.045, -8.646], [2.007, 3.982, -8.594], [6.014, 0.267, -8.431], [6.014, 7.831, -8.38], [6.018, 3.982, -8.42], [0.09, 8.01, -7.091], [0.081, 0.026, -7.116], [3.917, 8.008, -7.093], [3.927, 0.025, -7.116], [3.935, 3.996, -7.092], [0.079, 3.996, -7.091], [3.993, 2.005, -5.661], [3.991, 6.004, -5.67], [4.002, 10.033, -5.692], [8.037, 2.006, -5.661], [8.039, 6.005, -5.669], [8.027, 10.034, -5.691], [6.015, 10.024, -4.253], [6.015, 2.005, -4.253], [6.015, 6.015, -4.253], [2.005, 10.024, -4.253], [2.005, 2.005, -4.253], [2.005, 6.015, -4.253], [6.015, 0.0, -2.835], [6.015, 4.01, -2.835], [6.015, 8.019, -2.835], [2.005, 12.029, -2.835], [2.005, 4.01, -2.835], [2.005, 8.019, -2.835], [0.0, 8.019, -1.418], [0.0, 0.0, -1.418], [0.0, 4.01, -1.418], [4.01, 8.019, -1.418], [4.01, 0.0, -1.418], [4.01, 4.01, -1.418], [0.0, 10.024, 0.0], [0.0, 2.005, 0.0], [0.0, 6.015, 0.0], [4.01, 10.024, 0.0], [4.01, 2.005, 0.0], [4.01, 6.015, 0.0], [2.005, 6.015, 1.418], [2.005, 10.024, 1.418], [2.005, 2.005, 1.418], [6.015, 6.015, 1.418], [6.015, 10.024, 1.418], [6.015, 2.005, 1.418], [2.005, 8.019, 2.835], [2.005, 12.029, 2.835], [2.005, 4.01, 2.835], [6.015, 8.019, 2.835], [6.015, 12.029, 2.835], [6.015, 4.01, 2.835], [4.01, 4.01, 4.253], [4.01, 8.019, 4.253], [4.01, 0.0, 4.253], [8.019, 4.01, 4.253], [8.019, 8.019, 4.253], [8.019, 0.0, 4.253], [4.017, 6.05, 5.662], [3.992, 10.01, 5.706], [3.998, 1.984, 5.663], [8.011, 6.05, 5.661], [8.038, 10.01, 5.706], [8.031, 1.984, 5.663], [6.014, 2.008, 7.045], [2.004, 6.132, 7.056], [2.005, 1.962, 7.101], [6.014, 6.118, 7.092], [6.015, 9.9, 7.109], [2.006, 9.985, 7.194], [2.003, 4.068, 8.318], [6.013, 4.057, 8.362], [6.016, 11.962, 8.436], [2.006, 12.016, 8.623], [2.005, 8.015, 8.677], [6.014, 8.011, 8.71], [0.02, 4.045, 9.706], [3.986, 4.047, 9.706], [7.854, 11.921, 9.974], [4.179, 11.923, 9.975], [0.026, 7.959, 10.192], [3.984, 7.958, 10.192], [7.922, 2.112, 11.174], [4.116, 2.113, 11.173], [2.008, 0.201, 11.701], [7.957, 5.701, 11.531], [4.089, 5.701, 11.533], [4.015, 10.209, 11.942], [0.002, 10.208, 11.942], [2.012, 3.714, 12.264], [3.932, 7.884, 12.565], [0.091, 7.883, 12.566], [6.021, 3.884, 12.556], [6.022, 6.987, 13.441], [8.037, 2.311, 13.474], [4.007, 2.308, 13.474], [6.019, 9.776, 13.769], [2.01, 9.657, 13.796], [2.012, 6.87, 13.7], [6.021, 0.858, 13.804], [0.098, 11.623, 13.956], [3.925, 11.621, 13.956], [3.741, 5.097, 13.772], [0.282, 5.097, 13.772], [2.012, 1.132, 14.186], [2.013, 3.423, 14.835], [6.022, 2.983, 15.012], [6.022, 5.288, 15.036], [7.849, 7.139, 15.76], [4.196, 7.139, 15.756], [6.022, 11.492, 15.908], [2.012, 11.535, 15.954], [2.013, 5.723, 15.884], [3.976, 10.065, 16.009], [0.048, 10.067, 16.011], [7.931, 1.376, 15.927], [4.112, 1.376, 15.928], [6.023, 8.777, 16.313], [4.011, 4.216, 15.942], [2.012, 8.506, 16.214], [8.036, 4.217, 15.942], [4.017, 8.428, 18.283], [4.025, 2.386, 18.301], [0.01, 8.42, 18.292], [0.003, 2.381, 18.304], [2.013, 3.932, 17.943], [2.012, 10.102, 18.311], [6.024, 3.968, 17.83], [6.028, 10.161, 18.37], [6.024, 0.992, 18.142], [6.023, 7.063, 18.219], [2.014, 0.987, 18.118], [2.015, 7.033, 18.194], [0.02, 5.661, 18.148], [0.017, 11.729, 17.769], [4.009, 5.662, 18.144], [4.012, 11.724, 17.764], [2.012, 5.363, 20.017], [2.013, 11.218, 20.669], [6.027, 5.336, 19.944], [6.026, 11.236, 20.711], [0.019, 0.776, 20.232], [-0.002, 6.846, 20.649], [4.01, 0.779, 20.223], [4.032, 6.851, 20.64], [4.016, 9.811, 20.611], [4.021, 3.983, 20.218], [0.014, 9.812, 20.625], [0.01, 3.976, 20.216], [6.027, 2.567, 20.198], [6.029, 8.508, 20.439], [2.013, 2.561, 20.262], [2.012, 8.484, 20.429]]}}, {"contact_face": "(110)", "contact_strains_percent": [-0.8, -6.5], "area_angstrom2": 96.5, "formula": "As54Ga72Ni43Zr28", "electron_barrier_eV": 0.63, "hole_barrier_eV": 0.6, "interface_energy_J_per_m2": 0.53, "rough_electron_barriers_at_the_semiconductors_upper_and_lower_faces_from_the_field_in_its_middle_eV": [0.71, 0.54], "k_mesh": [6, 2, 1], "largest_force_eV_per_angstrom": 0.051, "relaxation_settled": true, "thickest_mixed_layer_angstrom": 1.0, "contact_atoms": 95, "contact_atoms_over_3.6_angstrom_from_the_semiconductors": 63, "structure_from_the_learned_potential": {"lattice_angstrom": [[4.01, 4.01, 0.0], [-12.029, 12.029, 0.0], [-3.855, 5.495, 38.207]], "species": ["Ga", "Ga", "Ga", "Ni", "Ni", "Ga", "Ni", "Zr", "Zr", "Zr", "Ni", "Zr", "Ni", "Ni", "Ni", "Ni", "Ga", "Ga", "Ni", "Ni", "Ni", "Ga", "Zr", "Ga", "Ni", "Zr", "Zr", "Zr", "Ni", "As", "Ni", "As", "As", "As", "Zr", "As", "Zr", "As", "Ga", "Ga", "Ga", "Ga", "Ga", "Ga", "As", "As", "As", "As", "As", "As", "Ga", "Ga", "Ga", "Ga", "Ga", "Ga", "As", "As", "As", "As", "As", "As", "Ga", "Ga", "Ga", "Ga", "Ga", "Ga", "As", "As", "As", "As", "As", "As", "Ga", "Ga", "Ga", "Ga", "Ga", "Ga", "As", "As", "As", "As", "As", "As", "Ga", "Ga", "Ga", "Ga", "Ga", "Ga", "As", "As", "As", "As", "As", "As", "Ga", "Ga", "Ga", "Ga", "Ga", "Ga", "As", "As", "As", "As", "As", "As", "Ga", "Ga", "Ga", "Ga", "Ga", "Ga", "As", "As", "As", "As", "As", "As", "Ga", "Ga", "Ga", "Ga", "Ga", "Ga", "Zr", "As", "As", "As", "As", "As", "As", "Zr", "Ni", "Zr", "Ni", "Zr", "Zr", "Ni", "Zr", "Ni", "Ga", "Ni", "Ga", "Ga", "Ga", "Zr", "Zr", "Ni", "Ni", "Ni", "Ni", "Ga", "Ga", "Ni", "Ni", "Zr", "Ni", "Zr", "Ni", "Ga", "Ga", "Zr", "Zr", "Zr", "Zr", "Ni", "Ni", "Ni", "Ni", "Ga", "Ga", "Ga", "Ga", "Ni", "Ni", "Ni", "Ni", "Zr", "Zr", "Zr", "Zr", "Ni", "Ni", "Ni", "Ni", "Ga", "Ga", "Ga", "Ga", "Ni", "Ni", "Ni", "Ni"], "cartesian_positions_angstrom": [[-8.161, 13.784, -15.901], [-2.072, 7.723, -16.115], [0.931, 4.775, -15.424], [0.371, 7.167, -15.968], [-1.58, 5.11, -15.923], [-5.091, 10.696, -15.868], [-4.684, 8.35, -16.208], [-9.992, 11.574, -15.818], [-7.304, 8.917, -15.927], [-4.125, 5.779, -15.867], [-2.715, 10.255, -16.178], [-0.987, 2.7, -14.676], [3.406, 4.153, -15.58], [1.488, 2.257, -15.541], [-7.48, 11.363, -15.302], [-5.82, 12.939, -15.152], [-3.074, 4.213, -13.894], [-5.769, 7.362, -14.235], [-8.935, 12.782, -13.774], [-7.236, 14.527, -13.746], [-4.089, 11.63, -13.728], [-8.795, 10.283, -13.574], [-1.298, 6.43, -13.663], [0.739, 0.832, -13.485], [-4.093, 6.177, -13.082], [-3.472, 8.949, -13.844], [2.182, 3.407, -13.07], [-6.59, 11.898, -12.793], [1.295, 5.954, -12.809], [-1.491, 8.676, -11.986], [-0.341, 2.19, -11.902], [-0.336, 4.425, -12.174], [-8.132, 13.829, -11.615], [-4.559, 10.262, -11.734], [-6.097, 7.623, -11.543], [-3.414, 6.835, -10.986], [-2.884, 4.126, -11.145], [-8.019, 9.732, -11.307], [-5.4, 5.721, -9.659], [1.419, 1.919, -10.299], [2.214, 5.689, -10.155], [-0.953, 6.204, -9.954], [-6.127, 14.029, -10.027], [-6.07, 10.197, -9.811], [-6.029, 8.021, -8.561], [-1.944, 3.981, -8.58], [1.962, 3.809, -8.645], [-10.125, 12.062, -8.693], [-1.875, 7.879, -8.267], [-6.085, 12.147, -8.443], [-4.007, 8.047, -7.072], [0.048, 3.966, -7.142], [3.957, 3.965, -7.189], [-3.852, 4.011, -6.967], [-8.035, 8.053, -7.092], [-8.161, 12.061, -7.135], [-8.035, 10.057, -5.696], [-8.04, 14.038, -5.695], [-3.996, 6.048, -5.642], [-4.015, 10.055, -5.682], [-0.01, 1.959, -5.717], [0.032, 5.96, -5.662], [-6.015, 6.015, -4.253], [-6.015, 10.024, -4.253], [-2.005, 2.005, -4.253], [-2.005, 6.015, -4.253], [-10.024, 10.024, -4.253], [-10.024, 14.034, -4.253], [-6.015, 8.019, -2.835], [-6.015, 12.029, -2.835], [-2.005, 4.01, -2.835], [-2.005, 8.019, -2.835], [-10.024, 12.029, -2.835], [2.005, 4.01, -2.835], [-4.01, 4.01, -1.418], [-4.01, 8.019, -1.418], [0.0, 0.0, -1.418], [0.0, 4.01, -1.418], [-8.019, 8.019, -1.418], [-8.019, 12.029, -1.418], [-4.01, 6.015, 0.0], [-4.01, 10.024, 0.0], [0.0, 2.005, 0.0], [0.0, 6.015, 0.0], [-8.019, 10.024, 0.0], [-8.019, 14.034, 0.0], [-2.005, 2.005, 1.418], [-2.005, 6.015, 1.418], [-10.024, 10.024, 1.418], [2.005, 2.005, 1.418], [-6.015, 6.015, 1.418], [-6.015, 10.024, 1.418], [-2.005, 4.01, 2.835], [-2.005, 8.019, 2.835], [-10.024, 12.029, 2.835], [2.005, 4.01, 2.835], [-6.015, 8.019, 2.835], [-6.015, 12.029, 2.835], [0.0, 0.0, 4.253], [0.0, 4.01, 4.253], [-8.019, 8.019, 4.253], [-8.019, 12.029, 4.253], [-4.01, 4.01, 4.253], [-4.01, 8.019, 4.253], [-0.032, 1.996, 5.675], [-0.061, 6.017, 5.7], [-8.029, 10.048, 5.67], [-8.039, 14.013, 5.675], [-3.942, 6.017, 5.686], [-3.956, 10.021, 5.659], [-5.978, 10.106, 7.017], [-1.929, 9.887, 7.067], [-10.046, 10.026, 7.088], [-2.059, 2.109, 7.077], [-10.058, 13.984, 7.087], [-2.009, 6.057, 7.266], [-5.891, 8.007, 8.268], [1.906, 4.018, 8.353], [-6.018, 12.067, 8.494], [-10.198, 11.966, 8.571], [-2.254, 4.003, 8.651], [-1.738, 8.073, 8.727], [-0.072, 3.955, 9.653], [-3.969, 8.135, 9.668], [-7.775, 8.082, 9.663], [3.722, 3.97, 9.886], [-9.532, 11.501, 10.896], [-2.539, 3.475, 11.277], [-6.106, 12.536, 11.139], [-4.011, 10.105, 11.199], [-0.338, 2.047, 11.246], [-8.562, 13.798, 11.231], [-3.908, 6.499, 11.476], [-7.333, 9.977, 11.331], [-0.321, 5.639, 11.493], [-1.554, 8.373, 11.673], [-7.124, 14.878, 12.659], [1.483, 1.861, 13.231], [-5.513, 10.697, 13.075], [-4.689, 8.14, 13.49], [-2.229, 5.5, 13.402], [-1.247, 2.748, 13.437], [-8.288, 11.49, 13.458], [0.554, 4.613, 13.538], [3.001, 4.337, 13.484], [-7.484, 8.868, 13.407], [-2.965, 10.453, 13.473], [0.212, 7.144, 13.699], [-5.892, 13.083, 13.783], [-1.57, 8.735, 15.103], [-7.483, 14.835, 15.263], [1.91, 3.204, 15.502], [0.119, 1.391, 15.541], [-4.109, 9.097, 15.937], [-5.873, 7.355, 15.865], [-6.513, 9.769, 15.494], [-0.54, 3.82, 15.693], [-0.961, 6.248, 15.814], [-3.008, 4.24, 15.862], [1.59, 5.724, 15.7], [-8.929, 10.219, 15.755], [-4.418, 11.627, 15.619], [-6.992, 12.238, 15.806], [-3.483, 6.679, 15.704], [-9.439, 12.768, 15.682], [-2.06, 5.335, 18.028], [-4.801, 8.04, 18.337], [-7.967, 11.228, 17.934], [1.092, 2.211, 17.827], [-1.488, 2.738, 17.938], [-4.6, 5.535, 17.536], [-7.342, 8.697, 17.755], [-10.54, 11.657, 17.58], [3.05, 4.262, 17.806], [0.077, 7.199, 18.009], [-2.935, 10.205, 17.759], [-5.843, 13.118, 17.861], [-8.348, 13.847, 17.578], [0.574, 4.782, 17.977], [-2.288, 7.838, 17.516], [-5.457, 10.576, 17.763], [-1.592, 8.889, 20.097], [-4.214, 11.445, 20.032], [-7.401, 14.682, 19.829], [1.6, 5.716, 20.352], [-0.963, 6.307, 20.204], [-4.036, 8.999, 20.974], [-6.82, 12.102, 20.11], [2.078, 3.162, 20.033], [-0.453, 3.746, 20.002], [-3.389, 6.68, 20.56], [-6.419, 9.648, 20.127], [-9.422, 12.681, 19.986], [0.131, 1.204, 20.06], [-3.033, 4.253, 20.184], [-5.715, 7.342, 20.997], [-8.844, 10.041, 20.087]]}, "structure_relaxed_in_r2scan": {"lattice_angstrom": [[4.01, 4.01, 0.0], [-12.029, 12.029, 0.0], [-3.888, 5.493, 38.224]], "species": ["Ga", "Ga", "Ga", "Ni", "Ni", "Ga", "Ni", "Zr", "Zr", "Zr", "Ni", "Zr", "Ni", "Ni", "Ni", "Ni", "Ga", "Ga", "Ni", "Ni", "Ni", "Ga", "Zr", "Ga", "Ni", "Zr", "Zr", "Zr", "Ni", "As", "Ni", "As", "As", "As", "Zr", "As", "Zr", "As", "Ga", "Ga", "Ga", "Ga", "Ga", "Ga", "As", "As", "As", "As", "As", "As", "Ga", "Ga", "Ga", "Ga", "Ga", "Ga", "As", "As", "As", "As", "As", "As", "Ga", "Ga", "Ga", "Ga", "Ga", "Ga", "As", "As", "As", "As", "As", "As", "Ga", "Ga", "Ga", "Ga", "Ga", "Ga", "As", "As", "As", "As", "As", "As", "Ga", "Ga", "Ga", "Ga", "Ga", "Ga", "As", "As", "As", "As", "As", "As", "Ga", "Ga", "Ga", "Ga", "Ga", "Ga", "As", "As", "As", "As", "As", "As", "Ga", "Ga", "Ga", "Ga", "Ga", "Ga", "As", "As", "As", "As", "As", "As", "Ga", "Ga", "Ga", "Ga", "Ga", "Ga", "Zr", "As", "As", "As", "As", "As", "As", "Zr", "Ni", "Zr", "Ni", "Zr", "Zr", "Ni", "Zr", "Ni", "Ga", "Ni", "Ga", "Ga", "Ga", "Zr", "Zr", "Ni", "Ni", "Ni", "Ni", "Ga", "Ga", "Ni", "Ni", "Zr", "Ni", "Zr", "Ni", "Ga", "Ga", "Zr", "Zr", "Zr", "Zr", "Ni", "Ni", "Ni", "Ni", "Ga", "Ga", "Ga", "Ga", "Ni", "Ni", "Ni", "Ni", "Zr", "Zr", "Zr", "Zr", "Ni", "Ni", "Ni", "Ni", "Ga", "Ga", "Ga", "Ga", "Ni", "Ni", "Ni", "Ni"], "cartesian_positions_angstrom": [[-8.179, 13.806, -15.918], [-2.052, 7.782, -16.07], [0.912, 4.825, -15.325], [0.414, 7.224, -15.965], [-1.577, 5.166, -15.911], [-5.095, 10.785, -15.776], [-4.706, 8.462, -16.224], [-10.023, 11.605, -15.834], [-7.3, 8.964, -15.887], [-4.117, 5.874, -15.82], [-2.718, 10.354, -16.255], [-1.006, 2.756, -14.606], [3.396, 4.182, -15.502], [1.474, 2.262, -15.484], [-7.501, 11.402, -15.284], [-5.838, 12.982, -15.149], [-3.119, 4.252, -13.87], [-5.762, 7.442, -14.202], [-8.983, 12.829, -13.76], [-7.298, 14.556, -13.742], [-3.984, 12.042, -13.395], [-8.883, 10.382, -13.574], [-1.347, 6.484, -13.649], [0.702, 0.841, -13.439], [-4.088, 6.245, -13.018], [-3.432, 9.105, -13.882], [2.137, 3.416, -13.024], [-6.609, 11.897, -12.855], [1.289, 6.017, -12.671], [-1.52, 8.745, -11.962], [-0.294, 2.22, -11.866], [-0.345, 4.454, -12.203], [-8.134, 13.838, -11.617], [-4.545, 10.285, -11.726], [-6.046, 7.565, -11.492], [-3.403, 6.846, -10.871], [-2.878, 4.167, -11.16], [-8.025, 9.683, -11.382], [-5.303, 5.669, -9.564], [1.422, 1.907, -10.269], [2.238, 5.672, -10.186], [-0.885, 6.17, -9.895], [-6.12, 13.976, -10.057], [-6.066, 10.129, -9.845], [-6.037, 7.972, -8.539], [-1.952, 3.934, -8.584], [1.983, 3.815, -8.643], [-10.1, 12.024, -8.703], [-1.894, 7.833, -8.216], [-6.1, 12.09, -8.469], [-4.024, 8.019, -7.049], [0.055, 3.954, -7.148], [3.976, 3.954, -7.194], [-3.845, 3.976, -6.953], [-8.058, 8.033, -7.1], [-8.154, 12.035, -7.135], [-8.036, 10.039, -5.692], [-8.036, 14.025, -5.696], [-4.001, 6.019, -5.629], [-4.022, 10.042, -5.674], [-0.004, 1.952, -5.712], [0.029, 5.932, -5.645], [-6.015, 6.015, -4.253], [-6.015, 10.024, -4.253], [-2.005, 2.005, -4.253], [-2.005, 6.015, -4.253], [-10.024, 10.024, -4.253], [-10.024, 14.034, -4.253], [-6.015, 8.019, -2.835], [-6.015, 12.029, -2.835], [-2.005, 4.01, -2.835], [-2.005, 8.019, -2.835], [-10.024, 12.029, -2.835], [2.005, 4.01, -2.835], [-4.01, 4.01, -1.418], [-4.01, 8.019, -1.418], [0.0, 0.0, -1.418], [0.0, 4.01, -1.418], [-8.019, 8.019, -1.418], [-8.019, 12.029, -1.418], [-4.01, 6.015, 0.0], [-4.01, 10.024, 0.0], [0.0, 2.005, 0.0], [0.0, 6.015, 0.0], [-8.019, 10.024, 0.0], [-8.019, 14.034, 0.0], [-2.005, 2.005, 1.418], [-2.005, 6.015, 1.418], [-10.024, 10.024, 1.418], [2.005, 2.005, 1.418], [-6.015, 6.015, 1.418], [-6.015, 10.024, 1.418], [-2.005, 4.01, 2.835], [-2.005, 8.019, 2.835], [-10.024, 12.029, 2.835], [2.005, 4.01, 2.835], [-6.015, 8.019, 2.835], [-6.015, 12.029, 2.835], [0.0, 0.0, 4.253], [0.0, 4.01, 4.253], [-8.019, 8.019, 4.253], [-8.019, 12.029, 4.253], [-4.01, 4.01, 4.253], [-4.01, 8.019, 4.253], [-0.037, 1.995, 5.663], [-0.064, 6.018, 5.685], [-8.03, 10.046, 5.66], [-8.036, 14.014, 5.663], [-3.941, 6.015, 5.669], [-3.959, 10.023, 5.644], [-5.976, 10.106, 7.004], [-1.934, 9.884, 7.046], [-10.043, 10.014, 7.079], [-2.064, 2.108, 7.068], [-10.06, 13.965, 7.064], [-2.012, 6.044, 7.25], [-5.883, 8.005, 8.239], [1.88, 4.001, 8.319], [-6.049, 12.058, 8.483], [-10.211, 11.966, 8.544], [-2.248, 3.998, 8.626], [-1.734, 8.066, 8.688], [-0.077, 3.943, 9.658], [-3.958, 8.142, 9.657], [-7.786, 8.093, 9.606], [3.706, 3.95, 9.845], [-9.532, 11.489, 10.865], [-2.56, 3.439, 11.296], [-6.104, 12.552, 11.138], [-4.028, 10.143, 11.138], [-0.405, 2.009, 11.223], [-8.576, 13.778, 11.256], [-3.906, 6.58, 11.54], [-7.372, 9.982, 11.266], [-0.339, 5.568, 11.514], [-1.55, 8.435, 11.679], [-7.077, 14.884, 12.632], [1.466, 1.805, 13.185], [-5.514, 10.698, 13.08], [-4.768, 8.114, 13.577], [-2.256, 5.47, 13.4], [-1.262, 2.73, 13.536], [-8.258, 11.489, 13.438], [0.534, 4.637, 13.61], [2.976, 4.322, 13.467], [-7.465, 8.907, 13.384], [-3.004, 10.423, 13.359], [0.16, 7.147, 13.698], [-5.885, 13.066, 13.79], [-1.586, 8.81, 15.094], [-7.452, 14.849, 15.238], [1.908, 3.214, 15.464], [0.116, 1.398, 15.508], [-4.12, 9.073, 16.069], [-5.808, 7.37, 16.068], [-6.47, 9.786, 15.474], [-0.538, 3.822, 15.731], [-0.96, 6.259, 15.768], [-3.036, 4.243, 15.81], [1.581, 5.746, 15.77], [-8.897, 10.206, 15.77], [-4.33, 11.609, 15.621], [-6.939, 12.26, 15.842], [-3.464, 6.702, 15.655], [-9.42, 12.792, 15.616], [-2.021, 5.298, 17.987], [-4.776, 8.045, 18.482], [-7.929, 11.214, 17.959], [1.103, 2.212, 17.8], [-1.478, 2.662, 18.071], [-4.563, 5.539, 17.525], [-7.293, 8.701, 17.786], [-10.502, 11.642, 17.544], [3.102, 4.221, 17.774], [0.072, 7.208, 18.026], [-2.909, 10.18, 17.867], [-5.806, 13.114, 17.898], [-8.331, 13.823, 17.558], [0.648, 4.781, 18.104], [-2.274, 7.819, 17.503], [-5.426, 10.574, 17.779], [-1.597, 8.889, 20.153], [-4.221, 11.478, 20.053], [-7.386, 14.696, 19.811], [1.583, 5.755, 20.439], [-0.997, 6.33, 20.172], [-4.04, 9.015, 21.067], [-6.814, 12.116, 20.153], [2.079, 3.199, 20.01], [-0.444, 3.766, 20.114], [-3.414, 6.694, 20.6], [-6.408, 9.658, 20.186], [-9.416, 12.722, 19.947], [0.11, 1.229, 20.047], [-3.044, 4.281, 20.141], [-5.726, 7.334, 21.085], [-8.846, 10.102, 20.153]]}}, {"contact_face": "(100)", "contact_strains_percent": [-6.5, -6.5], "area_angstrom2": 64.3, "formula": "As32Ga50Ni32Zr23", "electron_barrier_eV": 0.2, "hole_barrier_eV": 1.03, "interface_energy_J_per_m2": 0.28, "rough_electron_barriers_at_the_semiconductors_upper_and_lower_faces_from_the_field_in_its_middle_eV": [0.38, 0.01], "depth_of_the_deepest_atom_whose_bonding_differs_from_the_bulks_angstrom": 4.3, "k_mesh": [4, 4, 1], "largest_force_eV_per_angstrom": 0.117, "relaxation_settled": true, "thickest_mixed_layer_angstrom": 0.5, "contact_atoms": 75, "contact_atoms_over_3.6_angstrom_from_the_semiconductors": 58, "structure_from_the_learned_potential": {"lattice_angstrom": [[8.019, 0.0, 0.0], [0.0, 8.019, 0.0], [-3.676, -2.025, 38.847]], "species": ["Ni", "Ni", "Ni", "Ni", "Ni", "Ni", "Ni", "Ni", "Ga", "Ga", "Ga", "Ga", "Zr", "Zr", "Zr", "Zr", "Ga", "Ga", "Zr", "Zr", "As", "As", "As", "As", "Ga", "Ga", "Ga", "Ga", "As", "As", "As", "As", "Ga", "Ga", "Ga", "Ga", "As", "As", "As", "As", "Ga", "Ga", "Ga", "Ga", "As", "As", "As", "As", "Ga", "Ga", "Ga", "Ga", "As", "As", "As", "As", "Ga", "Ga", "Ga", "Ga", "As", "As", "As", "As", "Ga", "Ga", "Ga", "Ga", "As", "As", "As", "As", "Ga", "Ga", "Ga", "Ga", "Zr", "As", "As", "As", "As", "Zr", "Zr", "Zr", "Zr", "Ga", "Ga", "Ga", "Ga", "Ni", "Ni", "Ni", "Ni", "Ni", "Ni", "Ni", "Ni", "Zr", "Zr", "Zr", "Zr", "Ga", "Ga", "Ga", "Ga", "Ni", "Ni", "Ni", "Ni", "Ni", "Ni", "Ni", "Ni", "Zr", "Zr", "Zr", "Zr", "Ga", "Ga", "Ga", "Ga", "Ni", "Ni", "Ni", "Ni", "Ni", "Ni", "Ni", "Ni", "Zr", "Zr", "Zr", "Zr", "Ga", "Ga", "Ga", "Ga"], "cartesian_positions_angstrom": [[5.636, 2.046, -13.36], [1.672, 6.126, -13.314], [7.712, 8.013, -13.325], [7.605, 4.066, -13.327], [3.724, 4.019, -13.314], [3.67, 0.049, -13.272], [1.71, 1.97, -13.28], [5.698, 6.043, -13.294], [7.664, 2.034, -12.055], [3.704, 6.056, -11.907], [7.68, 6.042, -11.851], [3.698, 2.029, -11.824], [1.664, 4.066, -11.498], [5.729, 0.059, -11.393], [1.67, 0.02, -11.379], [5.665, 4.029, -11.377], [7.192, 1.946, -9.596], [2.985, 5.46, -9.443], [0.012, 5.883, -9.137], [3.943, 2.078, -9.029], [1.336, 3.096, -8.941], [5.98, 7.877, -8.628], [2.105, 7.837, -8.644], [6.03, 4.019, -8.605], [3.881, 4.303, -7.314], [0.051, 0.036, -7.142], [4.033, 8.016, -7.002], [8.027, 3.911, -7.036], [4.025, 6.033, -5.636], [3.988, 2.148, -5.768], [8.035, 6.003, -5.709], [8.008, 1.951, -5.644], [6.015, 2.005, -4.253], [6.015, 6.015, -4.253], [2.005, 2.005, -4.253], [2.005, 6.015, -4.253], [6.015, 4.01, -2.835], [6.015, 0.0, -2.835], [2.005, 4.01, -2.835], [2.005, 0.0, -2.835], [0.0, 0.0, -1.418], [0.0, 4.01, -1.418], [4.01, 0.0, -1.418], [4.01, 4.01, -1.418], [0.0, 2.005, 0.0], [0.0, 6.015, 0.0], [4.01, 2.005, 0.0], [4.01, 6.015, 0.0], [2.005, 6.015, 1.418], [2.005, 2.005, 1.418], [6.015, 6.015, 1.418], [6.015, 2.005, 1.418], [2.005, 0.0, 2.835], [2.005, 4.01, 2.835], [6.015, 0.0, 2.835], [6.015, 4.01, 2.835], [4.01, 4.01, 4.253], [4.01, 0.0, 4.253], [8.019, 4.01, 4.253], [8.019, 0.0, 4.253], [3.996, 6.016, 5.681], [3.996, 2.002, 5.681], [8.032, 6.016, 5.679], [8.031, 2.003, 5.679], [6.015, 6.111, 7.063], [6.014, 1.915, 7.064], [2.003, 1.986, 7.128], [2.003, 6.037, 7.13], [6.011, 4.012, 8.376], [2.004, 0.002, 8.552], [2.002, 4.01, 8.564], [6.013, 8.021, 8.587], [7.806, 4.01, 9.927], [4.217, 4.015, 9.928], [3.978, 8.023, 9.992], [0.029, 8.021, 9.994], [1.998, 4.007, 11.415], [4.014, 1.988, 11.497], [4.012, 6.036, 11.498], [8.003, 6.036, 11.502], [8.004, 1.984, 11.502], [6.007, 6.031, 13.475], [6.008, 1.989, 13.472], [2.001, 1.915, 13.613], [2.0, 6.104, 13.607], [0.087, 4.009, 13.971], [3.913, 4.009, 13.984], [8.008, 8.018, 14.038], [4.011, 8.018, 14.036], [6.015, 4.012, 15.215], [6.01, 8.024, 15.336], [2.006, -0.008, 15.451], [4.054, 6.001, 15.433], [7.957, 2.028, 15.431], [7.968, 5.993, 15.43], [4.069, 2.02, 15.43], [1.994, 4.014, 15.496], [4.029, 8.02, 17.139], [4.055, 4.008, 17.102], [7.993, 8.017, 17.124], [7.966, 4.01, 17.117], [2.0, 2.008, 17.047], [2.001, 6.009, 17.076], [6.012, 1.997, 17.096], [6.01, 6.021, 17.067], [6.023, -0.021, 18.818], [6.0, 4.033, 18.818], [1.994, 0.026, 18.753], [2.011, 3.994, 18.737], [3.978, 2.023, 18.779], [4.021, 5.996, 18.776], [8.04, 2.003, 18.777], [7.995, 6.016, 18.782], [2.002, 6.017, 20.436], [1.999, 2.007, 20.491], [6.007, 6.014, 20.513], [6.012, 2.01, 20.457], [8.02, 8.021, 20.483], [8.021, 4.011, 20.459], [3.999, 8.022, 20.461], [3.999, 4.011, 20.491], [3.968, 6.034, 22.172], [4.029, 1.999, 22.169], [0.028, 6.0, 22.162], [-0.024, 2.03, 22.18], [2.006, 7.996, 22.179], [1.982, 4.037, 22.166], [5.996, 8.052, 22.157], [6.036, 3.981, 22.177], [8.02, 4.023, 23.854], [7.998, 8.016, 23.819], [4.006, 4.013, 23.82], [4.017, 8.027, 23.828], [6.011, 6.02, 23.831], [6.012, 2.014, 23.933], [2.002, 6.02, 23.905], [1.996, 2.009, 23.831]]}, "structure_relaxed_in_r2scan": {"lattice_angstrom": [[8.019, 0.0, 0.0], [0.0, 8.019, 0.0], [-3.722, -1.991, 38.866]], "species": ["Ni", "Ni", "Ni", "Ni", "Ni", "Ni", "Ni", "Ni", "Ga", "Ga", "Ga", "Ga", "Zr", "Zr", "Zr", "Zr", "Ga", "Ga", "Zr", "Zr", "As", "As", "As", "As", "Ga", "Ga", "Ga", "Ga", "As", "As", "As", "As", "Ga", "Ga", "Ga", "Ga", "As", "As", "As", "As", "Ga", "Ga", "Ga", "Ga", "As", "As", "As", "As", "Ga", "Ga", "Ga", "Ga", "As", "As", "As", "As", "Ga", "Ga", "Ga", "Ga", "As", "As", "As", "As", "Ga", "Ga", "Ga", "Ga", "As", "As", "As", "As", "Ga", "Ga", "Ga", "Ga", "Zr", "As", "As", "As", "As", "Zr", "Zr", "Zr", "Zr", "Ga", "Ga", "Ga", "Ga", "Ni", "Ni", "Ni", "Ni", "Ni", "Ni", "Ni", "Ni", "Zr", "Zr", "Zr", "Zr", "Ga", "Ga", "Ga", "Ga", "Ni", "Ni", "Ni", "Ni", "Ni", "Ni", "Ni", "Ni", "Zr", "Zr", "Zr", "Zr", "Ga", "Ga", "Ga", "Ga", "Ni", "Ni", "Ni", "Ni", "Ni", "Ni", "Ni", "Ni", "Zr", "Zr", "Zr", "Zr", "Ga", "Ga", "Ga", "Ga"], "cartesian_positions_angstrom": [[5.695, 2.01, -13.393], [1.716, 6.124, -13.367], [7.763, 7.992, -13.37], [7.635, 4.008, -13.381], [3.777, 3.996, -13.362], [3.716, 0.024, -13.313], [1.746, 1.94, -13.355], [5.732, 6.003, -13.336], [7.734, 1.988, -12.043], [3.745, 6.02, -11.943], [7.711, 6.018, -11.87], [3.73, 2.017, -11.834], [1.682, 4.03, -11.492], [5.76, 0.033, -11.408], [1.74, -0.022, -11.396], [5.732, 3.989, -11.383], [7.271, 1.946, -9.605], [2.972, 5.546, -9.546], [-0.015, 5.811, -9.176], [3.94, 2.19, -9.062], [1.361, 3.107, -8.92], [5.976, 7.91, -8.64], [2.088, 7.828, -8.646], [6.023, 3.972, -8.638], [3.823, 4.347, -7.326], [0.014, 0.045, -7.143], [4.027, 8.061, -6.988], [8.001, 3.912, -7.029], [4.023, 6.061, -5.632], [3.988, 2.178, -5.743], [8.017, 6.019, -5.698], [8.009, 1.958, -5.63], [6.015, 2.005, -4.253], [6.015, 6.015, -4.253], [2.005, 2.005, -4.253], [2.005, 6.015, -4.253], [6.015, 4.01, -2.835], [6.015, 0.0, -2.835], [2.005, 4.01, -2.835], [2.005, 0.0, -2.835], [0.0, 0.0, -1.418], [0.0, 4.01, -1.418], [4.01, 0.0, -1.418], [4.01, 4.01, -1.418], [0.0, 2.005, 0.0], [0.0, 6.015, 0.0], [4.01, 2.005, 0.0], [4.01, 6.015, 0.0], [2.005, 6.015, 1.418], [2.005, 2.005, 1.418], [6.015, 6.015, 1.418], [6.015, 2.005, 1.418], [2.005, 0.0, 2.835], [2.005, 4.01, 2.835], [6.015, 0.0, 2.835], [6.015, 4.01, 2.835], [4.01, 4.01, 4.253], [4.01, 0.0, 4.253], [8.019, 4.01, 4.253], [8.019, 0.0, 4.253], [3.996, 6.018, 5.671], [3.995, 2.001, 5.671], [8.032, 6.018, 5.671], [8.032, 2.001, 5.67], [6.014, 6.108, 7.062], [6.014, 1.908, 7.06], [2.004, 1.988, 7.131], [2.004, 6.028, 7.13], [6.014, 4.006, 8.36], [2.004, -0.004, 8.542], [2.003, 4.008, 8.544], [6.013, 8.018, 8.582], [7.814, 4.009, 9.905], [4.212, 4.011, 9.904], [3.978, 8.014, 10.007], [0.029, 8.012, 10.007], [2.003, 3.995, 11.436], [3.998, 1.976, 11.507], [4.008, 6.033, 11.508], [8.016, 6.032, 11.508], [8.029, 1.974, 11.508], [6.013, 5.996, 13.497], [6.013, 2.023, 13.466], [2.003, 1.942, 13.633], [2.003, 6.079, 13.59], [0.064, 4.007, 14.033], [3.941, 4.007, 14.033], [8.015, 8.024, 14.027], [4.011, 8.024, 14.025], [6.012, 3.999, 15.323], [6.012, 8.028, 15.345], [2.003, -0.046, 15.465], [4.045, 6.01, 15.463], [7.896, 2.016, 15.47], [7.98, 6.009, 15.464], [4.131, 2.014, 15.466], [2.0, 4.072, 15.524], [4.028, 8.024, 17.132], [4.04, 4.011, 17.136], [7.995, 8.023, 17.131], [7.985, 4.013, 17.142], [2.003, 2.01, 16.95], [2.003, 6.018, 17.119], [6.013, 2.003, 17.162], [6.011, 6.022, 17.007], [6.007, -0.095, 18.82], [6.01, 4.119, 18.823], [2.003, 0.09, 18.755], [2.01, 3.92, 18.758], [3.901, 2.002, 18.778], [4.086, 6.016, 18.783], [8.127, 2.003, 18.776], [7.922, 6.024, 18.784], [1.997, 6.018, 20.356], [2.002, 2.004, 20.576], [6.008, 6.02, 20.602], [6.013, 2.012, 20.357], [8.019, 8.025, 20.476], [8.022, 4.012, 20.469], [4.0, 8.024, 20.482], [3.999, 4.012, 20.488], [3.894, 6.015, 22.17], [4.106, 2.017, 22.174], [0.091, 6.012, 22.167], [-0.084, 2.023, 22.182], [1.987, 7.934, 22.177], [1.988, 4.089, 22.167], [6.012, 8.135, 22.156], [6.021, 3.91, 22.171], [8.018, 4.027, 23.848], [8.002, 8.023, 23.824], [4.004, 4.014, 23.827], [4.01, 8.027, 23.814], [6.008, 6.025, 23.787], [6.011, 2.02, 23.995], [2.001, 6.019, 23.947], [1.993, 2.01, 23.8]]}}, {"contact_face": "(100)", "contact_strains_percent": [-6.5, -6.5], "area_angstrom2": 80.4, "formula": "As45Ga65Ni42Zr27", "electron_barrier_eV": 0.51, "hole_barrier_eV": 0.71, "interface_energy_J_per_m2": 0.29, "k_mesh": [4, 4, 1], "largest_force_eV_per_angstrom": 0.051, "relaxation_settled": true, "thickest_mixed_layer_angstrom": 0.4, "contact_atoms": 94, "contact_atoms_over_3.6_angstrom_from_the_semiconductors": 72, "structure_from_the_learned_potential": {"lattice_angstrom": [[4.01, 8.019, 0.0], [-8.019, 4.01, 0.0], [-1.359, 0.221, 40.9]], "species": ["Ni", "Ni", "Ni", "Ni", "Ni", "Ni", "Ni", "Ni", "Ni", "Ni", "Ga", "Ga", "Ga", "Ga", "Zr", "Ga", "Zr", "Zr", "Zr", "Zr", "Ni", "As", "As", "As", "Zr", "As", "As", "Ga", "Ga", "Ga", "Ga", "Ga", "As", "As", "As", "As", "As", "Ga", "Ga", "Ga", "Ga", "Ga", "As", "As", "As", "As", "As", "Ga", "Ga", "Ga", "Ga", "Ga", "As", "As", "As", "As", "As", "Ga", "Ga", "Ga", "Ga", "Ga", "As", "As", "As", "As", "As", "Ga", "Ga", "Ga", "Ga", "Ga", "As", "As", "As", "As", "As", "Ga", "Ga", "Ga", "Ga", "Ga", "As", "As", "As", "As", "As", "Ga", "Ga", "Ga", "Ga", "Ga", "As", "As", "As", "As", "As", "Ga", "Ga", "Ga", "Ga", "Ga", "Zr", "As", "As", "As", "As", "As", "Ni", "Zr", "Zr", "Zr", "Zr", "Ga", "Ga", "Ga", "Zr", "Ga", "Ga", "Ni", "Ni", "Ni", "Ni", "Ni", "Ni", "Ni", "Ni", "Ni", "Ni", "Zr", "Zr", "Zr", "Zr", "Zr", "Ga", "Ga", "Ga", "Ga", "Ga", "Ni", "Ni", "Ni", "Ni", "Ni", "Ni", "Ni", "Ni", "Ni", "Ni", "Zr", "Zr", "Zr", "Zr", "Zr", "Ga", "Ga", "Ga", "Ga", "Ga", "Ni", "Ni", "Ni", "Ni", "Ni", "Ni", "Ni", "Ni", "Ni", "Ni", "Zr", "Zr", "Zr", "Zr", "Zr", "Ga", "Ga", "Ga", "Ga", "Ga"], "cartesian_positions_angstrom": [[0.506, 3.25, -15.492], [-4.405, 6.993, -15.378], [-2.007, 3.81, -15.343], [0.844, 5.895, -15.306], [-5.202, 4.292, -15.322], [-4.442, 9.861, -15.226], [-7.835, 4.381, -15.348], [1.713, 8.207, -15.15], [-1.819, 6.353, -15.252], [-2.017, 8.846, -15.201], [-5.873, 8.379, -14.026], [-1.097, 1.946, -14.052], [-3.431, 5.184, -13.972], [-0.308, 7.537, -13.813], [-3.886, 2.192, -14.333], [-2.627, 10.858, -13.885], [-6.322, 5.739, -13.576], [-0.537, 4.669, -13.376], [-3.276, 8.029, -13.213], [2.522, 7.038, -13.129], [-4.854, 3.886, -12.562], [-0.266, 2.374, -11.619], [-3.956, 5.968, -11.493], [0.243, 6.232, -11.328], [-6.009, 7.966, -11.255], [-3.97, 9.904, -11.206], [-0.125, 9.894, -11.569], [-6.289, 4.666, -10.888], [-1.911, 6.002, -9.993], [-2.178, 2.018, -10.073], [-1.913, 9.834, -9.852], [2.071, 6.1, -9.585], [-6.028, 7.846, -8.528], [-1.976, 3.982, -8.607], [-6.025, 3.93, -8.57], [2.023, 8.172, -8.448], [-2.008, 7.89, -8.453], [-3.977, 4.057, -7.17], [0.009, 3.994, -7.116], [-4.05, 7.998, -7.084], [-0.008, 8.017, -7.038], [-7.981, 4.028, -7.073], [-4.018, 2.047, -5.702], [-4.012, 6.002, -5.676], [-4.009, 10.019, -5.687], [0.008, 2.013, -5.667], [0.006, 5.993, -5.675], [2.005, 6.015, -4.253], [-2.005, 2.005, -4.253], [-2.005, 6.015, -4.253], [-2.005, 10.024, -4.253], [-6.015, 6.015, -4.253], [2.005, 8.019, -2.835], [-2.005, 4.01, -2.835], [-2.005, 8.019, -2.835], [-6.015, 4.01, -2.835], [2.005, 4.01, -2.835], [-4.01, 8.019, -1.418], [4.01, 8.019, -1.418], [0.0, 4.01, -1.418], [0.0, 8.019, -1.418], [-4.01, 4.01, -1.418], [-4.01, 10.024, 0.0], [0.0, 2.005, 0.0], [0.0, 6.015, 0.0], [-4.01, 2.005, 0.0], [-4.01, 6.015, 0.0], [-2.005, 6.015, 1.418], [-2.005, 10.024, 1.418], [-6.015, 6.015, 1.418], [2.005, 6.015, 1.418], [-2.005, 2.005, 1.418], [-2.005, 8.019, 2.835], [-6.015, 4.01, 2.835], [2.005, 4.01, 2.835], [2.005, 8.019, 2.835], [-2.005, 4.01, 2.835], [0.0, 4.01, 4.253], [0.0, 8.019, 4.253], [-4.01, 4.01, 4.253], [-4.01, 8.019, 4.253], [0.0, 0.0, 4.253], [-0.003, 6.013, 5.686], [-4.032, 1.999, 5.675], [-4.02, 6.017, 5.675], [-3.998, 10.016, 5.665], [0.041, 2.014, 5.703], [2.025, 5.976, 7.072], [-2.008, 2.016, 7.039], [-2.026, 6.051, 7.082], [-2.021, 10.019, 7.118], [-5.966, 5.984, 7.172], [-2.138, 4.013, 8.456], [2.165, 8.003, 8.442], [1.934, 4.022, 8.574], [-6.04, 3.984, 8.611], [-2.188, 8.029, 8.525], [0.08, 7.955, 9.556], [-0.189, 3.921, 9.844], [0.014, 0.177, 10.076], [-4.024, 3.917, 10.003], [-5.384, 8.332, 10.899], [-2.051, 8.016, 11.252], [-0.097, 5.987, 11.186], [-0.124, 2.139, 11.57], [0.229, 9.765, 11.318], [-4.049, 5.969, 11.495], [-3.638, 10.285, 11.612], [-6.123, 6.862, 12.554], [1.042, 7.506, 13.114], [-1.972, 5.272, 13.196], [-1.327, 10.559, 13.371], [-4.266, 8.32, 13.583], [0.851, 4.63, 13.885], [-2.476, 2.319, 13.813], [-4.82, 5.434, 13.961], [0.194, 1.882, 14.331], [-4.053, 11.122, 14.041], [-1.629, 7.872, 14.024], [2.204, 8.31, 15.144], [-1.174, 4.039, 15.21], [2.398, 5.829, 15.344], [-0.131, 6.457, 15.212], [-3.666, 3.815, 15.253], [-6.2, 4.018, 15.329], [-5.722, 7.202, 15.32], [-0.104, 9.178, 15.306], [-2.995, 6.377, 15.368], [-2.75, 9.523, 15.488], [-2.312, 2.236, 16.921], [-4.813, 5.429, 17.064], [0.762, 4.598, 16.979], [-1.54, 7.801, 17.083], [-4.029, 11.174, 17.015], [-2.039, 5.035, 17.293], [-4.372, 8.288, 17.061], [1.209, 7.417, 17.223], [-5.162, 2.617, 17.161], [0.46, 1.853, 17.282], [-3.59, 3.778, 18.785], [-5.971, 7.093, 18.775], [-0.322, 6.164, 18.789], [-2.839, 9.472, 18.663], [-1.235, 0.689, 18.784], [0.086, 9.106, 18.744], [-6.388, 4.213, 18.798], [-0.802, 3.438, 18.78], [-3.252, 6.679, 18.754], [2.412, 5.799, 18.73], [-1.972, 5.037, 20.45], [-4.384, 8.256, 20.451], [1.223, 7.445, 20.449], [-5.214, 2.61, 20.447], [0.408, 1.854, 20.438], [-1.586, 7.842, 20.335], [-3.999, 11.061, 20.394], [-2.393, 2.23, 20.52], [-4.787, 5.439, 20.448], [0.825, 4.644, 20.527], [-3.127, 6.656, 22.126], [2.498, 5.889, 22.111], [-0.054, 8.992, 22.106], [-6.438, 4.263, 22.1], [-0.808, 3.389, 22.224], [-3.572, 3.851, 22.097], [-6.035, 7.004, 22.143], [-0.447, 6.325, 22.152], [-2.779, 9.413, 22.12], [-1.135, 0.614, 22.161], [-1.585, 7.922, 23.985], [-3.944, 10.998, 23.91], [-2.503, 2.191, 23.872], [-4.787, 5.422, 23.826], [0.854, 4.687, 23.804], [-5.212, 2.675, 23.608], [0.379, 1.851, 23.825], [-1.973, 5.07, 23.732], [-4.392, 8.199, 23.631], [1.253, 7.433, 23.673]]}, "structure_relaxed_in_r2scan": {"lattice_angstrom": [[4.01, 8.019, 0.0], [-8.019, 4.01, 0.0], [-1.371, 0.184, 40.89]], "species": ["Ni", "Ni", "Ni", "Ni", "Ni", "Ni", "Ni", "Ni", "Ni", "Ni", "Ga", "Ga", "Ga", "Ga", "Zr", "Ga", "Zr", "Zr", "Zr", "Zr", "Ni", "As", "As", "As", "Zr", "As", "As", "Ga", "Ga", "Ga", "Ga", "Ga", "As", "As", "As", "As", "As", "Ga", "Ga", "Ga", "Ga", "Ga", "As", "As", "As", "As", "As", "Ga", "Ga", "Ga", "Ga", "Ga", "As", "As", "As", "As", "As", "Ga", "Ga", "Ga", "Ga", "Ga", "As", "As", "As", "As", "As", "Ga", "Ga", "Ga", "Ga", "Ga", "As", "As", "As", "As", "As", "Ga", "Ga", "Ga", "Ga", "Ga", "As", "As", "As", "As", "As", "Ga", "Ga", "Ga", "Ga", "Ga", "As", "As", "As", "As", "As", "Ga", "Ga", "Ga", "Ga", "Ga", "Zr", "As", "As", "As", "As", "As", "Ni", "Zr", "Zr", "Zr", "Zr", "Ga", "Ga", "Ga", "Zr", "Ga", "Ga", "Ni", "Ni", "Ni", "Ni", "Ni", "Ni", "Ni", "Ni", "Ni", "Ni", "Zr", "Zr", "Zr", "Zr", "Zr", "Ga", "Ga", "Ga", "Ga", "Ga", "Ni", "Ni", "Ni", "Ni", "Ni", "Ni", "Ni", "Ni", "Ni", "Ni", "Zr", "Zr", "Zr", "Zr", "Zr", "Ga", "Ga", "Ga", "Ga", "Ga", "Ni", "Ni", "Ni", "Ni", "Ni", "Ni", "Ni", "Ni", "Ni", "Ni", "Zr", "Zr", "Zr", "Zr", "Zr", "Ga", "Ga", "Ga", "Ga", "Ga"], "cartesian_positions_angstrom": [[0.506, 3.281, -15.494], [-4.386, 7.041, -15.377], [-1.949, 3.868, -15.33], [0.862, 5.927, -15.356], [-5.227, 4.41, -15.285], [-4.383, 9.809, -15.307], [-7.83, 4.419, -15.331], [1.71, 8.27, -15.151], [-1.811, 6.385, -15.272], [-1.986, 8.866, -15.176], [-5.874, 8.417, -14.034], [-1.095, 1.986, -14.052], [-3.404, 5.236, -13.955], [-0.288, 7.55, -13.867], [-3.889, 2.266, -14.363], [-2.616, 10.896, -13.896], [-6.322, 5.786, -13.513], [-0.51, 4.709, -13.342], [-3.276, 8.118, -13.186], [2.575, 7.042, -13.199], [-4.827, 3.937, -12.542], [-0.248, 2.433, -11.611], [-3.978, 6.028, -11.512], [0.306, 6.316, -11.302], [-5.991, 8.031, -11.242], [-3.998, 9.999, -11.161], [-0.161, 9.914, -11.568], [-6.433, 4.506, -10.923], [-1.906, 5.959, -10.034], [-2.192, 1.987, -10.095], [-1.904, 9.795, -9.828], [2.066, 6.058, -9.461], [-6.032, 7.773, -8.491], [-1.988, 3.957, -8.602], [-6.039, 3.907, -8.557], [2.019, 8.171, -8.414], [-2.011, 7.842, -8.45], [-3.99, 4.049, -7.173], [-0.004, 3.972, -7.113], [-4.053, 7.986, -7.078], [-0.016, 8.012, -7.032], [-7.98, 4.014, -7.057], [-4.021, 2.043, -5.691], [-4.011, 5.993, -5.664], [-4.011, 10.008, -5.674], [0.005, 2.004, -5.65], [0.002, 5.981, -5.67], [2.005, 6.015, -4.253], [-2.005, 2.005, -4.253], [-2.005, 6.015, -4.253], [-2.005, 10.024, -4.253], [-6.015, 6.015, -4.253], [2.005, 8.019, -2.835], [-2.005, 4.01, -2.835], [-2.005, 8.019, -2.835], [-6.015, 4.01, -2.835], [2.005, 4.01, -2.835], [-4.01, 8.019, -1.418], [4.01, 8.019, -1.418], [0.0, 4.01, -1.418], [0.0, 8.019, -1.418], [-4.01, 4.01, -1.418], [-4.01, 10.024, 0.0], [0.0, 2.005, 0.0], [0.0, 6.015, 0.0], [-4.01, 2.005, 0.0], [-4.01, 6.015, 0.0], [-2.005, 6.015, 1.418], [-2.005, 10.024, 1.418], [-6.015, 6.015, 1.418], [2.005, 6.015, 1.418], [-2.005, 2.005, 1.418], [-2.005, 8.019, 2.835], [-6.015, 4.01, 2.835], [2.005, 4.01, 2.835], [2.005, 8.019, 2.835], [-2.005, 4.01, 2.835], [0.0, 4.01, 4.253], [0.0, 8.019, 4.253], [-4.01, 4.01, 4.253], [-4.01, 8.019, 4.253], [0.0, 0.0, 4.253], [-0.017, 6.016, 5.674], [-4.044, 2.002, 5.67], [-4.032, 6.016, 5.664], [-4.011, 10.02, 5.649], [0.04, 2.017, 5.691], [2.009, 5.976, 7.057], [-2.012, 2.022, 7.03], [-2.04, 6.059, 7.077], [-2.044, 10.029, 7.113], [-5.975, 5.996, 7.174], [-2.186, 4.017, 8.448], [2.155, 8.007, 8.413], [1.906, 4.036, 8.559], [-6.069, 3.993, 8.602], [-2.255, 8.038, 8.491], [0.04, 7.964, 9.459], [-0.229, 3.911, 9.82], [-0.021, 0.187, 10.094], [-4.067, 3.911, 10.034], [-5.529, 8.457, 10.931], [-1.995, 7.999, 11.241], [-0.022, 6.006, 11.154], [-0.111, 2.171, 11.561], [0.295, 9.721, 11.302], [-4.001, 5.988, 11.508], [-3.584, 10.276, 11.613], [-6.088, 6.836, 12.541], [1.033, 7.455, 13.194], [-1.904, 5.28, 13.171], [-1.309, 10.536, 13.351], [-4.238, 8.328, 13.518], [0.871, 4.627, 13.89], [-2.482, 2.296, 13.869], [-4.784, 5.408, 13.948], [0.247, 1.894, 14.348], [-4.028, 11.128, 14.051], [-1.611, 7.879, 14.034], [2.252, 8.322, 15.15], [-1.174, 4.012, 15.181], [2.418, 5.825, 15.325], [-0.206, 6.405, 15.297], [-3.652, 3.809, 15.27], [-6.164, 3.979, 15.338], [-5.628, 7.216, 15.284], [-0.088, 9.158, 15.366], [-2.96, 6.353, 15.372], [-2.728, 9.534, 15.493], [-2.284, 2.245, 16.922], [-4.784, 5.415, 17.042], [0.798, 4.56, 16.943], [-1.545, 7.822, 17.111], [-4.032, 11.138, 17.038], [-1.989, 5.036, 17.269], [-4.367, 8.268, 17.067], [1.22, 7.41, 17.207], [-5.158, 2.621, 17.205], [0.475, 1.824, 17.265], [-3.522, 3.776, 18.794], [-5.994, 7.046, 18.783], [-0.27, 6.132, 18.774], [-2.895, 9.447, 18.677], [-1.212, 0.712, 18.799], [0.149, 9.108, 18.736], [-6.404, 4.266, 18.81], [-0.76, 3.442, 18.797], [-3.238, 6.627, 18.758], [2.394, 5.752, 18.742], [-1.956, 5.038, 20.466], [-4.389, 8.246, 20.454], [1.234, 7.438, 20.447], [-5.209, 2.6, 20.394], [0.426, 1.851, 20.464], [-1.576, 7.836, 20.292], [-3.997, 11.057, 20.378], [-2.382, 2.219, 20.533], [-4.773, 5.428, 20.443], [0.834, 4.645, 20.583], [-3.134, 6.686, 22.126], [2.515, 5.919, 22.132], [-0.084, 8.99, 22.08], [-6.39, 4.211, 22.071], [-0.807, 3.354, 22.212], [-3.617, 3.825, 22.054], [-5.961, 7.0, 22.159], [-0.472, 6.362, 22.153], [-2.777, 9.432, 22.091], [-1.115, 0.593, 22.146], [-1.597, 7.934, 23.981], [-3.91, 11.017, 23.928], [-2.485, 2.18, 23.849], [-4.778, 5.419, 23.853], [0.827, 4.669, 23.781], [-5.19, 2.669, 23.594], [0.39, 1.841, 23.8], [-1.986, 5.061, 23.696], [-4.394, 8.229, 23.657], [1.252, 7.43, 23.681]]}}], "notes_on_the_results": {"notes": ["the chemical potentials given are in the middle of the range that the two crystals allow; the search could add or remove atoms at those, as if from a reservoir, and the interface energy includes what that gained; had the two crystals been their only source, with pure elements left over, the same cells would give about 1.2 J/m², or less if those elements reacted in turn", "at electron barriers under 0.23 eV the Fermi level is inside r²SCAN's own conduction band, whose electrons may hold the barrier up", "the calculated gap is 0.2 to 0.4 eV narrower than the measured one"]}, "run_times": ["structure search with the learned potential PET-MAD, 5 runs (137 to 201 atoms): 613 to 1,087 s each on 16 vCPUs (AMD EPYC, Intel Xeon).", "r²SCAN relaxation in our DFT code, 2 runs (197 to 201 atoms): 233 to 765 s each on 60 vCPUs (AMD EPYC).", "r²SCAN single point in our DFT code (201 atoms): 696 s on 60 vCPUs (AMD EPYC).", "r²SCAN single point in our DFT code, 2 runs (179 to 197 atoms): 324 to 458 s each on 60 vCPUs (AMD EPYC).", "r²SCAN relaxation in our DFT code, 2 runs (137 to 179 atoms): 271 to 659 s each on 16 vCPUs (AMD EPYC, Intel Xeon).", "r²SCAN single point in our DFT code (137 atoms): 231 s on 16 vCPUs (AMD EPYC)."]}